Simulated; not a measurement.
{"material": "amorphous SiO₂/largely crystalline HfO₂ with an oxide layer of Ac, at 10.9×10¹⁴ cations/cm²", "family": "thinner and thicker dipole layers between amorphous silica and largely crystalline hafnia", "design": {"dopant": "Ac", "codopant": null, "share": 50, "cations": 12}, "added_cations_1e14_per_cm2": {"Ac": 10.88}, "method": "Learned potentials made this structure. NEP89 quenched the two films, and PET-MAD relaxed them, and then, with every mass set to 25 u, melted the middle of the stack at 5000 K, held it at 3200 K for 4.5 ps, cooled it to 1400 K in 9 ps and then to 100 K, and relaxed it. r²SCAN at 500 eV (PAW, Γ point, dipole correction) then relaxed it for up to 12 steps, towards 0.12 eV/Å. Atoms tagged 0 stayed where the potentials put them, and those tagged 2 moved as one body. The undoped stacks' and crystalline oxides' values were calculated beforehand in the DFT code, with the same PAW files. A threshold shift is the vacuum step of a blank, which is the same stack with a layer of HfO₂, less this stack's. The blank's layer has as many cations as this one. What HSE06 adds to the blank is taken from a blank with eight. No cell was tested for whether bonds still join the silica to the hafnia.", "check_against_measurements": "At this dose the method failed its check. With La, Al and Y, mean shifts from the blank were 0.37 V off, where predicting no shift gives 0.29, though the three came out in the measured order. From the stack with no layer, which wasn't the check's zero, they were 0.20 V off. The measured values were interpolated or scaled from other doses, and the other elements and quantities are unchecked at this one. No measured shift was compared for Ac.", "limits": "There is no silicon channel, gate metal or fixed charge, and the layer was put at the interface by hand. The potentials have no explicit long-range electrostatics. PET-MAD's energies favour large dipoles more than r²SCAN's do, so it probably exaggerates differences between layers. The slab's free faces can set its gap. The melt's height is fixed by an assumed volume for each oxide, which the added thickness mostly repeats.", "note": "This is one small glass. Its step scatters from glass to glass by 0.6 to 1.2 V, depending on the layer, so only the mean of many is a prediction. A state's shares are as the DFT code divides it among the atoms, and another division would give other shares.", "zero_of_the_shifts": "The blank only adds HfO₂ to HfO₂, which should shift nothing, yet its vacuum step lies 0.41 ± 0.05 V from that of the stack with no layer, for an unknown cause. So the zero of these shifts is unsure by about that much, and those from the blank were mostly more negative than the measured ones.", "threshold_shift_of_all_cells_V": {"mean": -0.761, "standard_error": 0.081, "cells": 127, "mean_from_the_stack_with_no_layer": -0.349}, "r2SCAN": {"vacuum_step_hafnia_less_silica_eV": -0.18, "slab_gap_eV": 3.794, "highest_filled_state_shares": {"Si": 0.0, "O": 0.92, "Hf": 0.0, "Ac": 0.07}, "lowest_empty_state_shares": {"Si": 0.13, "O": 0.73, "Hf": 0.0, "Ac": 0.15}, "threshold_shift_V": -1.756, "largest_force_left_eV_per_angstrom": 0.273, "dopants": {"Ac": {"effective_coordination_number": 5.61, "oxygen_bond_angstrom": 2.518, "share_of_its_oxygens_on_Si": 0.57, "share_of_its_oxygens_on_Hf": 0.43}}, "Si_O_Si_bridges": 37, "oxygens_on_one_Si": 22, "O_O_bonds": 0}, "structure_from_the_learned_potentials": {"cell_angstrom": [10.5, 10.5, 32.0], "elements": "Si O Si Si Si O O Si O O Si O O O O O Si O Si O O O O Si O Si Si O O O O Si O O O Si Si Si O O O Si Si Si Si O Si O O O O O O Si O O Si O O O O O O O O O Si O O Si O O Hf Hf O O O O Hf O Hf O O O O O O O Hf O O O O Hf Hf O O O Hf Hf O O Hf Hf O O O Hf O O O O O O O Hf Hf O Hf O O O O O O O O Hf O Hf O Hf Hf O O Hf O Hf O Hf O Hf Hf O Ac O O Ac Ac O Ac O O Ac Ac Ac Ac O O O O Ac O Ac O O O O O O Ac O O Ac", "tags": "000101000001100001110101011000110100001110110110101011000011010011101011212221211122111211212222122122212211221122212211112211121211211221221111111111111111111111111111111111", "positions_angstrom": [[4.517, 4.554, 6.364], [3.075, 4.313, 7.058], [4.161, 9.939, 6.381], [1.576, 5.848, 13.121], [8.043, 7.101, 6.447], [4.337, 0.676, 10.386], [4.951, 3.144, 5.708], [3.866, 0.668, 8.862], [1.1, 3.578, 8.724], [8.564, 9.489, 8.813], [5.426, 1.963, 6.725], [2.233, 5.344, 14.503], [0.191, 2.006, 12.82], [9.339, 2.092, 8.452], [1.422, 2.11, 6.617], [8.844, 5.83, 5.85], [1.598, 0.598, 7.198], [0.36, 9.982, 13.139], [5.52, 0.605, 11.518], [2.679, 5.978, 11.962], [9.036, 8.365, 6.509], [4.97, 10.103, 12.661], [6.899, 2.22, 7.29], [0.611, 3.312, 11.919], [2.257, 0.732, 8.676], [5.55, 8.812, 13.458], [10.224, 8.474, 13.333], [7.51, 6.721, 7.944], [4.508, 1.939, 8.079], [8.569, 0.456, 6.556], [10.165, 1.06, 15.251], [0.599, 0.898, 13.99], [5.689, 4.797, 7.471], [7.324, 0.061, 18.68], [2.621, 10.382, 6.162], [6.006, 6.187, 8.243], [9.541, 4.578, 6.566], [8.461, 1.982, 7.071], [4.643, 8.387, 14.723], [5.782, 6.003, 9.814], [7.046, 9.233, 14.023], [9.264, 9.726, 7.345], [2.769, 0.688, 15.967], [7.847, 8.28, 15.077], [1.624, 3.633, 7.171], [5.677, 2.156, 12.014], [6.478, 3.407, 12.741], [5.227, 0.574, 5.91], [9.236, 8.34, 12.04], [0.638, 4.596, 6.307], [5.754, 7.468, 12.564], [5.017, 7.252, 7.522], [7.422, 4.205, 11.724], [7.922, 9.143, 18.156], [9.304, 4.631, 8.2], [4.519, 5.859, 5.373], [5.155, 7.275, 5.896], [0.322, 10.137, 7.39], [8.882, 3.906, 16.11], [6.237, 4.167, 16.175], [6.736, 7.377, 5.512], [2.089, 3.154, 11.385], [4.384, 8.617, 5.475], [4.37, 9.854, 8.021], [0.391, 4.737, 12.697], [9.962, 3.293, 10.684], [7.461, 3.202, 15.671], [8.979, 3.137, 6.049], [9.512, 9.13, 18.023], [10.008, 3.449, 9.084], [2.161, 1.008, 14.457], [5.209, 4.406, 13.006], [3.67, 2.951, 25.107], [1.957, 6.521, 22.443], [8.913, 1.54, 24.621], [3.672, 1.579, 26.581], [1.923, 4.069, 24.804], [8.757, 2.809, 20.842], [0.171, 2.954, 25.102], [6.855, 4.08, 19.009], [5.666, 1.302, 22.499], [7.146, 2.743, 22.961], [5.418, 1.54, 24.621], [3.668, 6.839, 26.552], [5.194, 10.133, 21.484], [0.116, 5.604, 22.359], [7.062, 8.011, 22.827], [1.925, 9.326, 24.793], [5.297, 6.456, 22.53], [5.26, 5.035, 20.986], [7.17, 4.4, 26.625], [8.526, 5.638, 20.588], [3.667, 4.397, 26.627], [0.173, 8.209, 25.073], [5.418, 5.547, 26.19], [8.919, 4.066, 24.81], [2.314, 10.192, 21.781], [3.676, 9.635, 26.611], [8.923, 0.284, 26.198], [0.351, 9.266, 21.226], [5.418, 4.067, 24.815], [0.172, 4.399, 26.62], [7.173, 8.206, 25.077], [3.675, 3.733, 21.316], [0.17, 6.839, 26.545], [5.416, 6.794, 24.599], [3.693, 2.31, 22.866], [8.906, 6.691, 22.389], [5.428, 9.324, 24.796], [1.922, 6.799, 24.594], [5.415, 6.734, 17.081], [0.28, 8.052, 22.935], [7.168, 1.581, 26.582], [0.174, 9.637, 26.611], [0.172, 1.58, 26.572], [8.929, 1.712, 22.503], [3.674, 8.206, 25.074], [7.168, 6.839, 26.553], [7.161, 4.132, 21.067], [5.291, 7.685, 20.836], [10.269, 5.82, 17.928], [8.998, 8.411, 21.065], [8.914, 6.795, 24.595], [7.177, 9.636, 26.616], [7.168, 5.485, 22.668], [3.615, 7.879, 22.773], [1.936, 2.483, 20.92], [1.922, 5.547, 26.183], [0.457, 2.812, 18.492], [7.168, 2.953, 25.108], [0.178, 2.751, 22.997], [6.958, 8.993, 21.086], [8.92, 5.547, 26.186], [1.718, 7.834, 20.714], [7.503, 0.295, 22.035], [5.425, 0.285, 26.2], [1.926, 1.543, 24.619], [2.17, 1.526, 19.076], [8.923, 9.324, 24.794], [1.926, 0.285, 26.197], [9.446, 8.475, 14.774], [1.708, 1.396, 22.602], [3.628, 9.04, 20.726], [5.524, 2.513, 20.939], [4.828, 9.14, 17.062], [3.618, 5.222, 22.867], [7.434, 6.738, 15.029], [9.536, 1.178, 17.484], [7.821, 5.776, 17.601], [7.192, 8.062, 19.09], [4.191, 5.842, 18.849], [0.785, 7.267, 13.364], [2.434, 5.939, 17.253], [9.154, 0.012, 10.776], [0.958, 4.305, 16.44], [3.957, 4.41, 10.911], [5.626, 2.088, 18.297], [3.587, 3.283, 19.14], [2.376, 9.672, 16.47], [7.382, 1.838, 16.538], [7.282, 2.942, 14.06], [1.194, 7.975, 17.891], [10.408, 0.334, 22.356], [0.115, 4.426, 20.195], [6.948, 0.112, 10.998], [3.483, 8.183, 18.854], [2.382, 5.268, 20.727], [2.078, 1.76, 16.992], [4.364, 0.868, 16.158], [0.859, 10.48, 19.476], [7.521, 6.509, 11.433], [7.452, 8.886, 16.574], [3.773, 0.3, 19.228], [4.803, 5.897, 14.908]]}, "structure_after_r2SCAN": {"cell_angstrom": [10.5, 10.5, 32.0], "elements": "Si O Si Si Si O O Si O O Si O O O O O Si O Si O O O O Si O Si Si O O O O Si O O O Si Si Si O O O Si Si Si Si O Si O O O O O O Si O O Si O O O O O O O O O Si O O Si O O Hf Hf O O O O Hf O Hf O O O O O O O Hf O O O O Hf Hf O O O Hf Hf O O Hf Hf O O O Hf O O O O O O O Hf Hf O Hf O O O O O O O O Hf O Hf O Hf Hf O O Hf O Hf O Hf O Hf Hf O Ac O O Ac Ac O Ac O O Ac Ac Ac Ac O O O O Ac O Ac O O O O O O Ac O O Ac", "tags": "000101000001100001110101011000110100001110110110101011000011010011101011212221211122111211212222122122212211221122212211112211121211211221221111111111111111111111111111111111", "positions_angstrom": [[4.517, 4.554, 6.364], [3.075, 4.313, 7.058], [4.161, 9.939, 6.381], [1.201, 5.943, 13.06], [8.043, 7.101, 6.447], [4.238, 0.713, 10.388], [4.951, 3.144, 5.708], [3.866, 0.668, 8.862], [1.1, 3.578, 8.724], [8.564, 9.489, 8.813], [5.426, 1.963, 6.725], [1.914, 5.396, 14.384], [-0.302, 2.065, 12.75], [9.339, 2.092, 8.452], [1.422, 2.11, 6.617], [8.844, 5.83, 5.85], [1.598, 0.598, 7.198], [0.061, 10.074, 13.173], [5.35, 0.994, 11.559], [2.229, 6.143, 11.843], [9.036, 8.365, 6.509], [4.814, 10.667, 12.821], [6.899, 2.22, 7.29], [0.294, 3.392, 11.985], [2.257, 0.732, 8.676], [5.237, 9.271, 13.53], [9.889, 8.588, 13.404], [7.51, 6.721, 7.944], [4.508, 1.939, 8.079], [8.569, 0.456, 6.556], [9.599, 1.094, 15.184], [0.123, 1.036, 13.985], [5.689, 4.797, 7.471], [6.559, 0.25, 18.831], [2.621, 10.382, 6.162], [6.006, 6.187, 8.243], [9.541, 4.578, 6.566], [8.461, 1.982, 7.071], [4.23, 8.866, 14.716], [5.712, 6.014, 9.802], [6.736, 9.604, 14.182], [9.264, 9.726, 7.345], [2.157, 1.119, 15.952], [7.506, 8.559, 15.149], [1.624, 3.633, 7.171], [5.276, 2.626, 11.796], [6.201, 3.681, 12.713], [5.227, 0.574, 5.91], [8.88, 8.458, 12.143], [0.638, 4.596, 6.307], [5.347, 7.99, 12.558], [5.017, 7.252, 7.522], [7.486, 4.267, 11.98], [7.308, 9.351, 18.397], [9.304, 4.631, 8.2], [4.519, 5.859, 5.373], [5.155, 7.275, 5.896], [0.322, 10.137, 7.39], [8.199, 4.056, 16.053], [5.564, 4.485, 16.058], [6.736, 7.377, 5.512], [1.811, 3.233, 11.559], [4.384, 8.617, 5.475], [4.37, 9.854, 8.021], [0.002, 4.831, 12.707], [9.81, 3.346, 10.642], [6.738, 3.416, 15.677], [8.979, 3.137, 6.049], [8.897, 9.424, 18.669], [10.008, 3.449, 9.084], [1.644, 1.404, 14.404], [5.143, 4.955, 12.771], [2.678, 3.534, 24.966], [0.974, 7.166, 22.28], [7.921, 2.123, 24.481], [2.68, 2.162, 26.44], [0.931, 4.652, 24.664], [7.741, 3.335, 20.68], [-0.821, 3.537, 24.961], [5.79, 4.717, 18.964], [4.675, 1.877, 22.385], [6.174, 3.335, 22.845], [4.427, 2.123, 24.48], [2.676, 7.422, 26.411], [4.196, 10.698, 21.428], [-0.819, 6.183, 22.264], [6.029, 8.597, 22.76], [0.933, 9.908, 24.652], [4.322, 7.067, 22.416], [4.312, 5.603, 20.964], [6.179, 4.982, 26.485], [7.636, 6.139, 20.519], [2.675, 4.98, 26.486], [-0.818, 8.792, 24.932], [4.427, 6.13, 26.05], [7.927, 4.649, 24.669], [1.319, 10.732, 21.632], [2.684, 10.218, 26.47], [7.931, 0.867, 26.058], [-0.668, 9.821, 20.825], [4.426, 4.65, 24.674], [-0.819, 4.982, 26.479], [6.181, 8.788, 24.936], [2.7, 4.348, 21.252], [-0.822, 7.422, 26.404], [4.424, 7.377, 24.458], [2.7, 2.904, 22.784], [7.97, 7.259, 22.266], [4.436, 9.906, 24.655], [0.931, 7.382, 24.454], [4.799, 7.169, 16.912], [-0.661, 8.661, 22.751], [6.176, 2.164, 26.442], [-0.817, 10.219, 26.47], [-0.82, 2.163, 26.431], [7.945, 2.259, 22.339], [2.683, 8.789, 24.934], [6.176, 7.422, 26.413], [6.209, 4.728, 20.997], [4.321, 8.278, 20.725], [9.542, 6.244, 17.783], [7.95, 8.976, 21.079], [7.923, 7.378, 24.455], [6.185, 10.219, 26.476], [6.212, 6.093, 22.576], [2.643, 8.469, 22.685], [1.013, 3.072, 20.827], [0.93, 6.13, 26.043], [-0.347, 3.3, 18.355], [6.176, 3.536, 24.967], [-0.821, 3.286, 22.869], [5.961, 9.572, 21.004], [7.928, 6.13, 26.045], [0.781, 8.436, 20.501], [6.49, 0.869, 21.954], [4.434, 0.868, 26.059], [0.934, 2.125, 24.479], [1.368, 2.152, 18.962], [7.931, 9.907, 24.653], [0.934, 0.868, 26.056], [9.135, 8.62, 14.869], [0.708, 1.922, 22.43], [2.662, 9.651, 20.524], [4.542, 3.088, 20.862], [4.3, 9.591, 17.033], [2.619, 5.817, 22.785], [7.005, 7.055, 14.92], [8.864, 1.5, 17.406], [7.071, 6.131, 17.467], [6.341, 8.265, 19.057], [3.497, 6.339, 18.726], [0.429, 7.36, 13.436], [1.783, 6.381, 17.022], [8.998, 0.129, 10.841], [0.263, 4.68, 16.322], [3.597, 4.568, 10.845], [4.817, 2.551, 18.33], [2.713, 3.829, 19.02], [1.837, 10.071, 16.33], [6.617, 2.113, 16.644], [6.53, 2.971, 14.116], [0.521, 8.342, 17.592], [9.399, 0.927, 21.959], [-0.782, 4.925, 20.101], [6.825, 0.595, 11.113], [2.695, 8.686, 18.685], [1.452, 5.872, 20.598], [1.288, 2.16, 16.877], [3.713, 1.409, 16.245], [0.035, 11.166, 19.328], [7.114, 6.615, 11.829], [7.234, 9.079, 16.713], [2.922, 0.838, 19.181], [4.228, 6.316, 14.776]]}, "run_times": ["melt and quench of 2 cells with the learned potential PET-MAD, 64 runs (174 atoms): 2,699 to 5,147 s each on 4 vCPUs (AMD EPYC, Intel Xeon).", "r²SCAN relaxation, 128 runs (174 atoms): 419 to 4,135 s each on 16 vCPUs (AMD EPYC, Intel Xeon).", "a step, with no result as it stopped with an error, 8 runs: 7 to 9 s each on 16 vCPUs (AMD EPYC, Intel Xeon)."]}